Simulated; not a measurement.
{"formula": "C6H4Cl2CuN2S", "space_group": "P2_1/m", "property": "orbital make-up of the electronic states", "method": {"name": "r²SCAN+rVV10, with Löwdin's projections of the states", "program": "our DFT code", "known_error": "In our tests on 61 crystals, our DFT code and VASP agreed within 0.05 eV on a centre and 1 point on a share nine times in ten, but another choice of orbitals often changes a share by 10 to 60% of itself, and typically moves a centre by 0.1 eV, or by 0.3 for an early metal's d and 0.7 for a metal's p."}, "notes": ["Our DFT code projects the states on free atoms' orbitals, made orthogonal by Löwdin's method, and our own script averages over energy, so counts and shares are approximate.", "A shell's centre is the mean energy of the middle 80% of its filled states, over all its element's atoms, and its marks are the means around their 10% and 90% points. Its count includes its share of the bonds, so a formally empty shell has one too.", "What a shell has below the lowest energy that is counted, as in the 2s bands of N, O and F, is left out, so its count can be short.", "Energies are from the valence-band top, and states are counted down to −12 eV. A shell may have gaps between its marks, so its centre is a mean and needn't be a level. Weight in a distant band can pull a mark far out, and the centre too.", "The shares of the highest filled and the lowest empty state are means over any states that are degenerate with them. Those within 0.3 eV can differ, since a flatter band nearby can outweigh that state.", "The rest of the states lies in shells that aren't named, such as most elements' outer s, or in no orbital, as between the atoms. Most metals' empty p shells aren't projected on, so their neighbours' counts and shares take in part of that weight.", "The remaining notes are on the crystal's structure and ground state.", "r²SCAN binds monovalent Cu in halides too weakly against divalent Cu and the metal, by 0.3 to 0.5 eV for each Cu atom in our tests against measurement. So it makes the real CuCl, CuBr and CuI unstable, and halides with less Cu too stable.", "Without a U, the gap in r²SCAN+rVV10 of a compound with moments on an open d shell can be several times too narrow.", "r²SCAN+rVV10 can choose the wrong magnetic order, or give one to a crystal that really has none."], "structure": {"cell": {"a": 3.681, "b": 12.391, "c": 8.694, "beta": 98.87}, "sites": [["Cu", "2a", 0, 0, 0], ["C", "4f", 0.0033, 0.1342, 0.6321], ["C", "4f", 0.0316, 0.692, 0.2315], ["C", "4f", 0.0471, 0.1928, 0.5026], ["N", "4f", 0.0638, 0.6516, 0.0898], ["H", "4f", -0.0015, 0.0471, 0.6329], ["H", "4f", 0.083, 0.1511, 0.3965], ["S", "2e", 0.9037, 0.25, 0.0304], ["Cl", "4f", 0.4642, 0.0607, 0.1831]], "relaxed_in": "r²SCAN+rVV10", "starting_structure": "a measured one from the Crystallography Open Database"}, "values": {"filled_shells": {"Cu 3d": {"electrons_per_atom": 9.3, "centre_eV": -2.32, "lower_mark_eV": -4.2, "upper_mark_eV": -0.7}, "C 2p": {"electrons_per_atom": 2.8, "centre_eV": -5.0, "lower_mark_eV": -10.0, "upper_mark_eV": -1.0}, "N 2p": {"electrons_per_atom": 3.6, "centre_eV": -5.32, "lower_mark_eV": -9.7, "upper_mark_eV": -1.8}, "H 1s": {"electrons_per_atom": 0.7, "centre_eV": -5.72, "lower_mark_eV": -9.8, "upper_mark_eV": -3.2}, "S 3p": {"electrons_per_atom": 3.1, "centre_eV": -4.7, "lower_mark_eV": -8.8, "upper_mark_eV": -1.2}, "Cl 3p": {"electrons_per_atom": 5.6, "centre_eV": -1.85, "lower_mark_eV": -3.9, "upper_mark_eV": -0.5}}, "shares_within_0.3_eV_of_the_valence_band_top_percent": {"Cl 3p": 35, "Cu 3d": 28, "C 2p": 26, "N 2p": 8, "the rest": 2}, "shares_within_0.3_eV_of_the_conduction_band_bottom_percent": {"Cu 3d": 54, "Cl 3p": 25, "N 2p": 11, "C 2p": 2, "S 3p": 1, "the rest": 7}, "shares_of_the_highest_filled_state_percent": {"Cl 3p": 42, "Cu 3d": 30, "C 2p": 19, "N 2p": 7, "S 3p": 1, "the rest": 2}, "shares_of_the_lowest_empty_state_percent": {"Cu 3d": 53, "Cl 3p": 25, "N 2p": 11, "C 2p": 2, "S 3p": 2, "the rest": 7}}, "ground_state": {"method": "r²SCAN+rVV10", "program": "our DFT code", "energy_above_hull_meV_per_atom": 264, "magnetic_order": "antiferromagnetic"}, "run_times": {"this_property": ["Our DFT code, r²SCAN+rVV10 single point with density of states (32 atoms, 63 k-points, 525-point k-mesh for the density of states, spin-polarised): 3.0 min on 16 vCPUs (AMD EPYC)."]}}